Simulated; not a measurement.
{"formula": "CaIn2Ge2", "space_group": "P-3m1", "property": "band gap", "method": {"name": "HSE06, without phonons or spin–orbit coupling, but for the values that name the coupling", "program": "dft", "known_error": "In our tests HSE06 closed several narrow gaps, of up to 0.3 eV, and an optical one of 0.75 eV. A zero can also be false where the real crystal has a lower symmetry."}, "values": {"band_gap_eV": 0.0, "band_gap_with_spin_orbit_eV": 0.0}, "structure": {"cell": {"a": 4.441, "c": 7.338}, "sites": [["Ca", "1a", 0, 0, 0], ["In", "2d", "1/3", "2/3", 0.3598], ["Ge", "2d", "1/3", "2/3", 0.7607]], "relaxed_in": "r²SCAN", "starting_structure": "a calculated one from the Alexandria database"}, "ground_state": {"method": "r²SCAN", "program": "dft", "energy_above_hull_meV_per_atom": 0, "band_gap_eV": 0.0, "magnetic_order": "none"}, "notes_on_the_results": {"notes": ["When HSE06 is made self-consistent with spin–orbit coupling, there is still no gap."]}, "run_times": {"this_property": ["HSE06 single point with band energies (5 atoms, 144 k-points, bands at 3 k-points): 24 s on 16 vCPUs (AMD EPYC).", "r²SCAN+SOC single point with band energies (5 atoms, 288 k-points, with a search for the band edges over many further k-points): 8 s on 16 vCPUs (AMD EPYC).", "HSE06+SOC single point with band energies (5 atoms, 144 k-points, bands at 2 k-points): 2.2 min on 16 vCPUs (AMD EPYC).", "Together these used 43 vCPU-minutes."]}}